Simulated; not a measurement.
{"formula": "KGeH3", "space_group": "P2_1/m", "property": "relaxed structure and formation energy", "method": {"name": "r²SCAN", "program": "dft", "known_error": "On compounds other than oxides and halides in our tests, it missed measured formation enthalpies by 0.06 eV per atom and volumes by 1.6% on average. Its competing phases and elements may have used any of our builds. Put on one zero, their energies agreed within 0.13 meV per atom in nine of ten, but about one magnetic run in fifty ended in another state."}, "notes": ["A learned potential took the relaxation's first steps, and DFT finished it. No distortion of lower symmetry was looked for, except any that an order of spins or orbitals brings, so the crystal may be unstable against one.", "The hull is built from a list of measured and predicted phases of these elements, in the same method. Most of those were relaxed by a learned potential and then loosely by DFT, which in a few left the potential's cell as it was.", "The formation energy leaves out zero-point energy, which matters with so much hydrogen.", "A label such as H1 counts that element's sites, in the structure's order.", "The formation energy is relative to bcc K, diamond Ge and H₂ molecules.", "The gap in r²SCAN is typically 20 to 30% too narrow, by our tests."], "structure": {"cell": {"a": 4.789, "b": 5.369, "c": 6.956, "beta": 110.13}, "sites": [["K", "2e", 0.1412, 0.25, 0.2529], ["Ge", "2e", 0.3817, 0.25, 0.8195], ["H", "2e", 0.7221, 0.25, 0.8363], ["H", "4f", 0.3018, 0.0346, 0.649]], "relaxed_in": "r²SCAN", "before_relaxation": {"source": "a calculated one, made by putting other elements into a structure from the Materials Project or the Crystallography Open Database and relaxing it with the learned potential PET-OMat", "space_group": "P2_1/m", "cell": {"a": 4.828, "b": 5.503, "c": 6.974, "beta": 108.64}, "sites": [["K", "2e", 0.1423, 0.25, 0.2581], ["Ge", "2e", 0.385, 0.25, 0.8307], ["H", "2e", 0.7219, 0.25, 0.8368], ["H", "4f", 0.3017, 0.0386, 0.6591]]}}, "values": {"formation_energy_eV_per_atom": -0.182, "energy_above_hull_meV_per_atom": 0, "cohesive_energy_eV_per_atom": 2.53, "band_gap_eV": 2.65, "gap_is_direct": false, "least_direct_gap_eV": 2.87, "density_g_per_cm3": 2.27, "volume_Å3_per_atom": 16.79, "magnetic_order": "none", "dimensions_of_bonding": 3, "is_polar": false, "nearest_neighbours_Å": {"Ge–H": 1.59, "K–H": 2.84}, "neighbours": {"K": "9 H at 2.84 to 2.94 Å", "Ge": "3 H (1 at 1.59 and 2 at 1.61 Å) [GeH₃ trigonal pyramid]", "H1": "1 Ge at 1.59 Å and 3 K (2 at 2.88 and 1 at 2.90 Å)", "H2": "1 Ge at 1.61 Å and 3 K (1 at 2.84, 1 at 2.88 and 1 at 2.94 Å)"}, "shortest_distances_of_other_pairs_Å": {"K–Ge": 3.58, "Ge–Ge": 3.58}, "lowest_mixture_of_other_formulas": [{"formula": "KGeH2", "space_group": "P1", "share_of_atoms": 0.8, "formation_energy_eV_per_atom": -0.191, "structure_is_from": "Alexandria"}, {"formula": "H2", "share_of_atoms": 0.2}], "energy_above_that_mixture_meV_per_atom": -29}, "notes_on_the_results": {"notes": ["Another structure of this formula, one built by analogy with a form of KSiH₃, in space group Pnma, lies 3 meV per atom below the crystal, which counts as a tie, and has nearly the same volume.", "No moments survive from a start with parallel spins.", "The band gap is indirect, from Γ to the zone-boundary point k = (0, 0, 0.5). The least direct gap lies at Γ. Here k is in the reciprocal axes of the conventional cell."]}, "run_times": {"relaxation_and_ground_state": ["r²SCAN single point (10 atoms, 60 k-points, spin-polarised): 5 s on 4 vCPUs (AMD EPYC 9R45).", "r²SCAN relaxation, 2 runs (10 atoms): 10 s (216 k-points, 2 steps) and 15 s (60 k-points, 9 steps) on 4 vCPUs (Intel Xeon 6975P-C).", "r²SCAN single point with band energies, 3 runs (10 atoms, 60 k-points): from 10 s (bands at 11 k-points) to 15 s (bands at 128 k-points) on 4 vCPUs (Intel Xeon), summing to 36 s.", "Together these used 4.4 vCPU-minutes."]}}